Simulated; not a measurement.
{"formula": "C5H7AgO2", "space_group": "P2_1/c", "property": "one free layer's structure and bands, and the energy to peel it off the crystal", "method": {"name": "r²SCAN+rVV10, with HSE06 for the gap that is marked so", "program": "dft", "known_error": "In our tests its exfoliation energies lay within the wide scatter of measurements for three crystals and 35% under the one measurement for a fourth, the gaps of 11 monolayers were on average a fifth narrower than tunnelling spectra give on a substrate (which itself narrows them), and the ionisation energies of three dichalcogenides were within 0.15 eV of the usual values on a substrate, so that with the narrow gaps their affinities came out 0.4 to 0.6 eV too large, while wide-gap BN's ionisation energy was 1.5 eV too small. Those tests were all without HSE06."}, "notes": ["X lies along the layer's a, and Y along its b.", "The layer's values leave out spin–orbit coupling.", "The shortest contact between the crystal's layers is H–H.", "The layer was relaxed with about 14 Å of vacuum between its images, keeping its symmetry, and wasn't tested for distortions or unstable vibrations. Its cell is converged to about 0.3% by its stress, with any steps made between relaxations in fixed cells.", "The space group and the ground state are the bulk crystal's, as are the sizes of the errors in the later notes, though their warnings about the method hold for the layer too.", "The remaining notes are on the crystal's structure and ground state.", "r²SCAN+rVV10 puts Cu's and Ag's filled d levels too high, so such a compound's gap is typically 0.6 to 1.1 eV too narrow, and can close."], "caution": "Some of these results are doubtful; see the notes after them.", "structure": {"free_layer": {"layer_group_in_its_standard_setting": "p2_1/b11", "cell": {"a": 5.9, "b": 8.719, "gamma": 90.0}, "columns": ["element", "x", "y", "height_Å"], "atoms": [["Ag", 0.0948, 0.123, -0.694], ["Ag", 0.5948, 0.377, -0.694], ["Ag", 0.4052, 0.623, 0.694], ["Ag", 0.9052, 0.877, 0.694], ["H", 0.3271, 0.1261, -4.427], ["H", 0.8271, 0.3739, -4.427], ["H", 0.1235, 0.3888, -4.186], ["H", 0.6235, 0.1112, -4.186], ["H", 0.0436, 0.9946, -4.133], ["H", 0.5436, 0.5054, -4.133], ["H", 0.1029, 0.7957, -4.06], ["H", 0.6029, 0.7043, -4.06], ["H", 0.4687, 0.2496, -3.296], ["H", 0.9687, 0.2504, -3.296], ["H", 0.408, 0.6253, -2.942], ["H", 0.908, 0.8747, -2.942], ["H", 0.2589, 0.8395, -1.651], ["H", 0.7589, 0.6605, -1.651], ["H", 0.2411, 0.3395, 1.651], ["H", 0.7411, 0.1605, 1.651], ["H", 0.092, 0.1253, 2.942], ["H", 0.592, 0.3747, 2.942], ["H", 0.0313, 0.7496, 3.296], ["H", 0.5313, 0.7504, 3.296], ["H", 0.3971, 0.2958, 4.06], ["H", 0.8971, 0.2042, 4.06], ["H", 0.4564, 0.4946, 4.133], ["H", 0.9564, 0.0054, 4.133], ["H", 0.3765, 0.8888, 4.186], ["H", 0.8765, 0.6112, 4.186], ["H", 0.1729, 0.6261, 4.427], ["H", 0.6729, 0.8739, 4.427], ["C", 0.4618, 0.1328, -3.686], ["C", 0.9618, 0.3672, -3.686], ["C", 0.0672, 0.898, -3.456], ["C", 0.5672, 0.602, -3.456], ["C", 0.4287, 0.0201, -2.575], ["C", 0.9287, 0.4799, -2.575], ["C", 0.2541, 0.9209, -2.473], ["C", 0.754, 0.5791, -2.473], ["C", 0.1147, 0.4868, -1.554], ["C", 0.6147, 0.0132, -1.554], ["C", 0.3853, 0.9868, 1.554], ["C", 0.8853, 0.5132, 1.554], ["C", 0.2459, 0.4209, 2.473], ["C", 0.746, 0.0791, 2.473], ["C", 0.0713, 0.5201, 2.575], ["C", 0.5713, 0.9799, 2.575], ["C", 0.4328, 0.398, 3.456], ["C", 0.9328, 0.102, 3.456], ["C", 0.0382, 0.6328, 3.686], ["C", 0.5382, 0.8672, 3.686], ["O", 0.2449, 0.3702, -1.501], ["O", 0.7449, 0.1298, -1.501], ["O", 0.1378, 0.6066, -0.869], ["O", 0.6378, 0.8934, -0.869], ["O", 0.3622, 0.1066, 0.869], ["O", 0.8622, 0.3934, 0.869], ["O", 0.2551, 0.8702, 1.501], ["O", 0.7551, 0.6298, 1.501]], "relaxed_in": "r²SCAN+rVV10"}, "bulk_crystal": {"cell": {"a": 10.051, "b": 8.807, "c": 5.892, "beta": 91.57}, "sites": [["Ag", "4e", 0.0691, 0.1231, 0.4109], ["H", "4e", 0.1577, 0.659, 0.7484], ["H", "4e", 0.2819, 0.6414, 0.1062], ["H", "4e", 0.3265, 0.2475, 0.0626], ["H", "4e", 0.388, 0.4968, 1.0056], ["H", "4e", 0.4076, 0.6874, 0.9179], ["H", "4e", 0.417, 0.1121, 0.911], ["H", "4e", 0.4362, 0.1218, 0.2099], ["C", "4e", 0.1539, 0.0141, 0.894], ["C", "4e", 0.2394, 0.5784, 0.7621], ["C", "4e", 0.253, 0.0201, 0.0886], ["C", "4e", 0.3341, 0.6001, 0.9589], ["C", "4e", 0.3645, 0.1313, 0.0685], ["O", "4e", 0.0867, 0.6049, 0.3638], ["O", "4e", 0.149, 0.1307, 0.7656]], "relaxed_in": "r²SCAN+rVV10", "starting_structure": "a measured one from the Crystallography Open Database"}}, "values": {"exfoliation_energy_meV_per_Å2": 12.5, "exfoliation_energy_meV_per_atom": 11, "layer_band_gap_eV": 2.8, "layer_gap_is_direct": null, "layer_least_direct_gap_eV": 2.86, "layer_least_direct_gap_at": "a point 0.8 of the way from Γ to X", "layer_band_gap_hse06_eV": 3.94, "layer_ionisation_energy_eV": 4.55, "layer_electron_affinity_eV": 1.75, "layer_magnetic_order": "none", "layer_thickness_between_outermost_nuclei_Å": 8.85, "layer_strain_when_freed_percent": {"least": -1.0, "greatest": 0.1}, "layer_spacing_in_the_crystal_Å": 10.05, "shortest_contact_between_layers_Å": 2.26}, "ground_state": {"method": "r²SCAN+rVV10", "program": "dft", "energy_above_hull_meV_per_atom": 188, "magnetic_order": "none"}, "notes_on_the_results": {"notes": ["The layer's gap comes out indirect, with its valence top at a point 0.6 of the way from Γ to X and its conduction bottom at a point 0.9 of the way from Γ to X, but by under 0.1 eV, too little for the method to settle.", "In HSE06, by the DFT code, at the same positions and without spin–orbit coupling, the layer's gap is 3.94 eV, direct or nearly so. The crystal's gap in HSE06 is 3.91 eV."]}, "run_times": {"this_property": ["r²SCAN+rVV10 single point, 12 runs (60 atoms): from 9 s to 14 s (both of those: 36 k-points) on 16 vCPUs (AMD EPYC), summing to 2.2 min.", "r²SCAN+rVV10 relaxation in a fixed cell, 7 runs (60 atoms): from 23 s (12 k-points, cell with vacuum, 8 steps) to 40 s (36 k-points, 10 steps) on 16 vCPUs (AMD EPYC), summing to 3.5 min.", "r²SCAN+rVV10 single point with band energies, 6 runs (60 atoms, 12 k-points, cell with vacuum): from 16 s (bands at 10 k-points) to 41 s (bands at 39 k-points) on 16 vCPUs (AMD EPYC), summing to 2.6 min.", "HSE06 single point with band energies, 2 runs (60 atoms, bands at 3 k-points): 31 s (24 k-points) and 46 s (6 k-points, cell with vacuum) on 32 vCPUs (AMD EPYC).", "Together these used 2.9 vCPU-hours."]}}